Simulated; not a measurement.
{"material": "HfO2 with La on 9.38% of the cation sites and V on 9.38% of the cation sites, stress-free", "wanted": "its permittivity, stiffness and piezoelectric constants", "series": ["Fluorite oxides with 3 La on cation sites and 3 V on cation sites, in a cell of 32 formula units, stress-free: the host changes", "HfO2 with 3 X on cation sites and 3 V on cation sites, in a cell of 32 formula units, stress-free: the element X changes", "HfO2 with n La on cation sites and n V on cation sites, in a cell of 32 formula units, stress-free: the number n changes"], "method": "Plane-wave PAW DFT in our DFT code, at 0 K, in a neutral periodic cell of 32 formula units, Hf26La3V3O64, with a smooth cutoff centred at 570 eV (510 in HSE06). Structures were searched with the learned potential PET-MAD, and relaxed on the forces of r²SCAN+rVV10. The cations are in one fixed quasi-random arrangement. The search for the tetragonal phase leans against forms in which Hf and Zr lose their eighth bond, so such a form can lie lower. The cell's edges are relaxed and its angles held, but for the monoclinic one. Values in r²SCAN, PBEsol, LDA and HSE06 are each relaxed again in that functional, on its own lattice. Gaps are between the last filled and the first empty level on four k-points that include Γ, after a search for lower electronic states. Optical permittivities and Born charges are by perturbation theory, on k-points that our DFT code refines. The ions' harmonic response, the stiffness and the Berry phases are by finite differences on the k-point (¼, ¼, ¼), and in HSE06 on those four points.", "definitions": "Permittivities are relative and at fixed strain, stiffnesses are at fixed field, and piezoelectric constants are the proper ones. All are those of one domain, with no part from moving walls, hopping defects or a change of phase. Axes 1, 2 and 3 are x, y and z, which lie along or near each cell's a, b and c. In the polar phase a is the long axis, and c points along the polarisation as counted from the fluorite structure. The tetragonal phase has a cell like the fluorite's, and its fourfold axis is that of its largest shift, which is usually a. d33f is along c, with the plane across it clamped. A mean is a third of the trace. The effective polar frequency is that at which one vibration with all the Born charges' strength would give the ions' part of the permittivity. The shifts are means along axis 3, for a field or a strain along it, and linearity is tested only there. Coordinations are Hoppe's effective ones.", "known_errors": ["Mean errors of r²SCAN+rVV10 against measurements at room temperature, with marks that were set beforehand: monoclinic and polar fluorites' static permittivity, 17% on 4 values (mark 25%); bulk yttria-stabilised zirconia's static permittivity, 21% on 4 values (mark 20%) and 44% on 1 change with doping, which misses; doped tetragonal and cubic films' static permittivity, 41% on 6 values (mark 25%), which misses; yttria-stabilised zirconia's optical permittivity, 9% on 1 value (mark 10%).", "For HfO2 and its alloys alone, the sizes were off by these amounts: static permittivity −31 to +145% (8 values).", "For ZrO2 and its alloys alone, the sizes were off by these amounts: static permittivity −11 to +27% (6 values); optical permittivity +9% (1 value).", "Laboratories differ by up to about half on these permittivities. Stiffnesses, piezoelectric constants, strained films and uncompensated vacancies weren't checked against measurements.", "Against denser k-meshes, in one or two doped cells, the semilocal permittivities, stiffnesses and e33 moved by 0.2% at most, and the shears' e by under 2%, but the one k-point splits tetragonal HfO2's two equal principal values by up to 6%.", "In 16 polar cells VASP, along our DFT code's patterns of shifts, differed on average by 2.9% in the ions' part of ε33, 3.7% in e33 and 0.6% in C33.", "In 3 doped hafnias, the standard deviation between two or three quasi-random arrangements was 0 to 2% in the monoclinic phase's mean static permittivity, 1 to 5% in the polar one's, 18 to 39% in the tetragonal one's and 7 to 43% in e33.", "In 5 doped zirconias, the standard deviation between two or three quasi-random arrangements was 0 to 1% in the monoclinic phase's mean static permittivity, 1 to 10% in the polar one's, 2 to 7% in the tetragonal one's and 3 to 32% in e33."], "doubts": ["Some of these results are doubtful; see the notes after them."], "phases": {"polar orthorhombic (Pca2₁)": {"mean_static_permittivity": {"r²SCAN+rVV10": 29.2, "PBEsol": 30.7, "LDA": 29.3}, "static_permittivity_11_22_33": {"r²SCAN+rVV10": [22.4, 29.6, 35.6], "PBEsol": [24.2, 31.5, 36.3], "LDA": [24.3, 30.4, 33.2]}, "mean_optical_permittivity": {"r²SCAN+rVV10": 4.93, "PBEsol": 5.37, "LDA": 5.53}, "e33_C_per_m2": {"r²SCAN+rVV10": -2.35, "PBEsol": -2.23, "LDA": -2.68}, "e31_C_per_m2": {"r²SCAN+rVV10": -4.62, "PBEsol": -4.45, "LDA": -5.25}, "e32_C_per_m2": {"r²SCAN+rVV10": -2.59, "PBEsol": -2.58, "LDA": -3.08}, "e15_C_per_m2": {"r²SCAN+rVV10": -0.51, "PBEsol": -0.52, "LDA": -0.56}, "e24_C_per_m2": {"r²SCAN+rVV10": 0.71, "PBEsol": 0.76, "LDA": 0.69}, "d33_pm_per_V": {"r²SCAN+rVV10": -6.6, "PBEsol": -6.5, "LDA": -5.4}, "d31_pm_per_V": {"r²SCAN+rVV10": -45.4, "PBEsol": -48.2, "LDA": -65.3}, "d32_pm_per_V": {"r²SCAN+rVV10": -2.6, "PBEsol": -3.7, "LDA": -2.9}, "d15_pm_per_V": {"r²SCAN+rVV10": -26.7, "PBEsol": -34.6, "LDA": -3.1}, "d24_pm_per_V": {"r²SCAN+rVV10": 10.6, "PBEsol": 11.9, "LDA": 4.6}, "d33f_pm_per_V": {"r²SCAN+rVV10": -9.85, "PBEsol": -10.27, "LDA": -9.02}, "C11_C22_C33_GPa": {"r²SCAN+rVV10": [165, 311, 330], "PBEsol": [161, 294, 318], "LDA": [119, 301, 321]}, "C23_C13_C12_GPa": {"r²SCAN+rVV10": [112, 49, 64], "PBEsol": [107, 52, 61], "LDA": [93, 28, 38]}, "C44_C55_C66_GPa": {"r²SCAN+rVV10": [67, 34, 71], "PBEsol": [62, 30, 65], "LDA": [73, 46, 91]}, "Hill_bulk_and_shear_moduli_GPa": {"r²SCAN+rVV10": [118, 64], "PBEsol": [112, 59], "LDA": [93, 70]}, "gap_eV": {"r²SCAN+rVV10": 2.27, "PBEsol": 2.01, "LDA": 1.75}, "lattice_constants_A": {"r²SCAN+rVV10": [5.368, 5.046, 5.1], "PBEsol": [5.361, 5.044, 5.095], "LDA": [5.266, 4.997, 5.052]}, "no_value": {"r²SCAN": "It relaxed to a structure nearer to the Pbcn phase. It ended 0.37 Å rms from the pure Pbcn phase, with 5 atoms over 0.7 Å from its sites, and 49% of the way to the polar phase.", "HSE06": "It relaxed to a structure nearer to the Pbcn phase. It ended 0.36 Å rms from the pure Pbcn phase, with 3 atoms over 0.7 Å from its sites, and 45% of the way to the polar phase."}, "what_explains_them_in_r²SCAN+rVV10": {"volume_per_cation_site_A3": 34.53, "density_g_per_cm3": 9.368, "by_element": {"La": {"coordination": 6.8, "bond_A": 2.385, "bader_charge_e": 2.15, "mean_born_charge_e": 4.32, "shift_against_O_pm_per_MV_per_cm": 1.38, "shift_against_O_pm_per_percent_of_strain": -2.18}, "Hf": {"coordination": 6.2, "bond_A": 2.116, "bader_charge_e": 2.73, "mean_born_charge_e": 5.28, "shift_against_O_pm_per_MV_per_cm": 1.5, "shift_against_O_pm_per_percent_of_strain": -1.64}, "V": {"coordination": 4.5, "bond_A": 1.807, "bader_charge_e": 2.34, "mean_born_charge_e": 5.2, "shift_against_O_pm_per_MV_per_cm": 0.49, "shift_against_O_pm_per_percent_of_strain": -0.36}, "O": {"coordination": 2.9, "bond_A": 2.074, "bader_charge_e": -1.32, "mean_born_charge_e": -2.59}}, "largest_shear_stress_that_the_held_shape_leaves_GPa": 1.2, "anions'_mean_polar_shift_A": 0.18, "effective_polar_frequency_per_cm": 258, "ions'_part_of_the_permittivity_33": {"linear": 30.6, "between fields of ±1 MV/cm": 31.0}, "with_the_ions_clamped": {"e33_C_per_m2": 0.45, "C33_GPa": 428}, "ions'_part_of_e33_C_per_m2": {"linear": -2.8, "between strains of ±0.5%": -2.82}}}, "tetragonal (P4₂/nmc)": {"mean_static_permittivity": {"r²SCAN+rVV10": 33.6, "r²SCAN": 33.5, "PBEsol": 36.7, "LDA": 32.7, "HSE06": 31.8}, "static_permittivity's_principal_values": {"r²SCAN+rVV10": [23.5, 36.2, 41.0], "r²SCAN": [24.1, 36.7, 39.6], "PBEsol": [25.1, 39.2, 45.7], "LDA": [24.2, 34.5, 39.3], "HSE06": [24.3, 33.2, 38.0]}, "mean_optical_permittivity": {"r²SCAN+rVV10": 4.91, "r²SCAN": 4.86, "PBEsol": 5.35, "LDA": 5.43, "HSE06": 4.5}, "Hill_bulk_and_shear_moduli_GPa": {"r²SCAN+rVV10": [167, 40]}, "gap_eV": {"r²SCAN+rVV10": 2.48, "r²SCAN": 2.52, "PBEsol": 2.22, "LDA": 2.14, "HSE06": 3.94}, "lattice_constants_A": {"r²SCAN+rVV10": [5.133, 5.207, 5.105], "r²SCAN": [5.144, 5.235, 5.122], "PBEsol": [5.131, 5.199, 5.103], "LDA": [5.092, 5.128, 5.057], "HSE06": [5.147, 5.233, 5.125]}, "share_of_Hf_and_Zr_with_eight_bonds_of_those_that_vacancies_allow": {"r²SCAN+rVV10": 0.62, "r²SCAN": 0.46, "PBEsol": 0.58, "LDA": 0.62, "HSE06": 0.42}, "what_explains_them_in_r²SCAN+rVV10": {"volume_per_cation_site_A3": 34.11, "density_g_per_cm3": 9.484, "by_element": {"La": {"coordination": 7.7, "bond_A": 2.425, "bader_charge_e": 2.16, "mean_born_charge_e": 4.32, "shift_against_O_pm_per_MV_per_cm": 1.07}, "Hf": {"coordination": 6.4, "bond_A": 2.127, "bader_charge_e": 2.73, "mean_born_charge_e": 5.3, "shift_against_O_pm_per_MV_per_cm": 1.55}, "V": {"coordination": 4.0, "bond_A": 1.752, "bader_charge_e": 2.32, "mean_born_charge_e": 4.9, "shift_against_O_pm_per_MV_per_cm": 0.51}, "O": {"coordination": 2.8, "bond_A": 2.068, "bader_charge_e": -1.32, "mean_born_charge_e": -2.58}}, "largest_shear_stress_that_the_held_shape_leaves_GPa": 0.8, "anions'_mean_tetragonal_shift_along_a_b_c_A": [0.13, 0.27, 0.1], "effective_polar_frequency_per_cm": 235, "ions'_part_of_the_permittivity_33": {"linear": 35.1, "between fields of ±1 MV/cm": 35.2}}}, "monoclinic (P2₁/c)": {"mean_static_permittivity": {"r²SCAN+rVV10": 23.7, "r²SCAN": 23.8, "PBEsol": 24.1, "LDA": 23.9, "HSE06": 22.7}, "static_permittivity's_principal_values": {"r²SCAN+rVV10": [18.8, 25.1, 27.2], "r²SCAN": [18.6, 25.1, 27.6], "PBEsol": [19.4, 25.4, 27.6], "LDA": [19.6, 25.2, 26.8], "HSE06": [17.6, 23.5, 26.9]}, "mean_optical_permittivity": {"r²SCAN+rVV10": 4.92, "r²SCAN": 4.85, "PBEsol": 5.35, "LDA": 5.46, "HSE06": 4.44}, "Hill_bulk_and_shear_moduli_GPa": {"r²SCAN+rVV10": [154, 74]}, "gap_eV": {"r²SCAN+rVV10": 2.24, "r²SCAN": 2.32, "PBEsol": 1.99, "LDA": 1.9, "HSE06": 3.69}, "lattice_constants_A": {"r²SCAN+rVV10": [5.349, 5.12, 5.179], "r²SCAN": [5.391, 5.143, 5.179], "PBEsol": [5.351, 5.124, 5.179], "LDA": [5.278, 5.072, 5.145], "HSE06": [5.403, 5.154, 5.173]}, "what_explains_them_in_r²SCAN+rVV10": {"angles_deg": [90.0, 90.0, 97.5], "volume_per_cation_site_A3": 35.16, "density_g_per_cm3": 9.201, "by_element": {"La": {"coordination": 6.4, "bond_A": 2.349, "bader_charge_e": 2.14, "mean_born_charge_e": 4.3, "shift_against_O_pm_per_MV_per_cm": 0.68}, "Hf": {"coordination": 6.4, "bond_A": 2.121, "bader_charge_e": 2.72, "mean_born_charge_e": 5.25, "shift_against_O_pm_per_MV_per_cm": 0.75}, "V": {"coordination": 4.4, "bond_A": 1.813, "bader_charge_e": 2.36, "mean_born_charge_e": 5.5, "shift_against_O_pm_per_MV_per_cm": 1.02}, "O": {"coordination": 3.0, "bond_A": 2.079, "bader_charge_e": -1.32, "mean_born_charge_e": -2.59}}, "largest_shear_stress_that_the_held_shape_leaves_GPa": 3.0, "effective_polar_frequency_per_cm": 294, "ions'_part_of_the_permittivity_33": {"linear": 20.3, "between fields of ±1 MV/cm": 20.4}}}}, "changes": {"from": "HfO2, stress-free", "the polar phase's mean static permittivity": {"r²SCAN+rVV10": 8.3, "PBEsol": 8.4, "LDA": 8.2, "methods_agree_on_the_sign": "yes"}, "the polar phase's e33, in C/m²": {"r²SCAN+rVV10": -0.95, "PBEsol": -0.89, "LDA": -1.21, "methods_agree_on_the_sign": "yes"}, "the polar phase's d33 with its plane clamped, in pm/V": {"r²SCAN+rVV10": -6.43, "PBEsol": -6.85, "LDA": -5.38, "methods_agree_on_the_sign": "yes"}, "the tetragonal phase's mean static permittivity": {"r²SCAN+rVV10": -46.0, "r²SCAN": -88.6, "PBEsol": -48.7, "LDA": -23.5, "HSE06": -49.5, "methods_agree_on_the_sign": "yes"}, "the monoclinic phase's mean static permittivity": {"r²SCAN+rVV10": 6.4, "r²SCAN": 6.2, "PBEsol": 5.9, "LDA": 6.4, "HSE06": 5.7, "methods_agree_on_the_sign": "yes"}}, "r²SCAN+rVV10_structure_of_the_polar_phase": {"cell_A": [[10.736, 0.0, 0.0], [0.0, 10.091, 0.0], [0.0, 0.0, 10.2]], "fractional_positions": {"La": "0.9974 0.9922 0.9884; 0.5077 0.7435 0.7534; 0.4972 0.4849 0.5018", "Hf": "0.9808 0.0037 0.4986; 0.0003 0.7549 0.7326; 0.0120 0.7571 0.2507; 0.9826 0.4955 0.9940; 0.9828 0.5027 0.4990; 0.0054 0.2623 0.7495; 0.0241 0.2637 0.2629; 0.7583 0.9895 0.7514; 0.7686 0.9959 0.2434; 0.7395 0.7578 0.0063; 0.7283 0.7744 0.4931; 0.7709 0.4863 0.2441; 0.7355 0.2581 0.9860; 0.7381 0.2581 0.5004; 0.4828 0.9796 0.0070; 0.4812 0.0055 0.5043; 0.5224 0.7523 0.2441; 0.4866 0.4690 0.0165; 0.4997 0.2445 0.7672; 0.2632 0.9800 0.7538; 0.2461 0.0095 0.2413; 0.2382 0.7383 0.0106; 0.2291 0.7815 0.4907; 0.2654 0.4967 0.2648; 0.2222 0.2443 0.0050; 0.2316 0.2661 0.5254", "V": "0.7821 0.5009 0.7344; 0.5407 0.2407 0.2422; 0.2795 0.5101 0.7378", "O": "0.8561 0.8400 0.8607; 0.8805 0.8651 0.6177; 0.8600 0.8656 0.3704; 0.8782 0.8436 0.1263; 0.9449 0.5818 0.8117; 0.8243 0.6065 0.5914; 0.9265 0.5979 0.3299; 0.8231 0.5889 0.0705; 0.8424 0.3739 0.8610; 0.8975 0.3670 0.6207; 0.8612 0.3628 0.3774; 0.9046 0.3580 0.1252; 0.9081 0.1063 0.8118; 0.8156 0.0976 0.5719; 0.9295 0.1014 0.3289; 0.8138 0.1004 0.0791; 0.6243 0.8882 0.8848; 0.6319 0.9179 0.6171; 0.6025 0.8924 0.3737; 0.6381 0.8908 0.1276; 0.7034 0.6124 0.8249; 0.5831 0.6770 0.5600; 0.6826 0.6505 0.3198; 0.5730 0.6509 0.0651; 0.5931 0.3665 0.8878; 0.6720 0.4029 0.6459; 0.6204 0.3725 0.3553; 0.6551 0.3866 0.1171; 0.6675 0.1457 0.8299; 0.5634 0.1824 0.5748; 0.6844 0.1507 0.3291; 0.5710 0.1516 0.0933; 0.3532 0.8524 0.8890; 0.3749 0.8679 0.6166; 0.3470 0.9027 0.3778; 0.3913 0.8469 0.1287; 0.4198 0.5483 0.8299; 0.3081 0.6185 0.6120; 0.4153 0.6193 0.3294; 0.3258 0.5774 0.0828; 0.3663 0.3248 0.9189; 0.3736 0.3605 0.6619; 0.3323 0.3798 0.4059; 0.4277 0.3575 0.1792; 0.4286 0.0736 0.8313; 0.3251 0.1064 0.5956; 0.4473 0.1355 0.3272; 0.3302 0.0889 0.0804; 0.1223 0.8404 0.8591; 0.1288 0.9049 0.6193; 0.1007 0.8947 0.3733; 0.1484 0.8709 0.1316; 0.1884 0.5919 0.8489; 0.0710 0.6654 0.5689; 0.1754 0.6600 0.3324; 0.0716 0.6449 0.0835; 0.0800 0.3455 0.9101; 0.1468 0.4030 0.6594; 0.1038 0.3959 0.3939; 0.1584 0.3786 0.1453; 0.1639 0.1236 0.8465; 0.0656 0.1648 0.5845; 0.1839 0.1569 0.3569; 0.0998 0.1332 0.1284"}}, "notes_on_the_results": {"doubts": ["In r²SCAN+rVV10 and PBEsol the polar cell lies 25% of the way from the pure phase to the tetragonal phase, so its piezoelectric constants can be far from an undistorted one's.", "In every method the tetragonal cell has distorted with the cell's own period, and only 42 to 62% of the Hf and Zr that could have eight bonds keep them. That can halve its permittivity."]}, "run_times": ["one phase's search with PET-MAD, and its r²SCAN+rVV10 relaxations in our DFT code, 6 runs (96 atoms): 164 to 619 s each on 8 vCPUs (AMD EPYC, Intel Xeon).", "r²SCAN+rVV10 relaxations and responses to fields and strains, for 3 phases, in our DFT code (96 atoms): 5,767 s on 16 vCPUs (Intel Xeon).", "the phases relaxed again in r²SCAN, in our DFT code, with steps from PET-MAD (96 atoms): 308 s on 8 vCPUs (Intel Xeon).", "r²SCAN relaxations and responses to fields and strains, for 2 phases, in our DFT code (96 atoms): 1,596 s on 16 vCPUs (Intel Xeon).", "the phases relaxed again in PBEsol, in our DFT code, with steps from PET-MAD (96 atoms): 151 s on 8 vCPUs (AMD EPYC).", "PBEsol relaxations and responses to fields and strains, for 3 phases, in our DFT code (96 atoms): 1,602 s on 16 vCPUs (AMD EPYC).", "the phases relaxed again in LDA, in our DFT code, with steps from PET-MAD (96 atoms): 331 s on 8 vCPUs (Intel Xeon).", "LDA relaxations and responses to fields and strains, for 3 phases, in our DFT code (96 atoms): 1,300 s on 16 vCPUs (AMD EPYC).", "HSE06 relaxations and responses to fields and strains, for 3 phases, in our DFT code (96 atoms): 594 s on one H100."]}